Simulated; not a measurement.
{"formula": "CrCmTeO6", "space_group": "P-31c", "property": "effective masses", "method": {"name": "r²SCAN+U without spin–orbit coupling or phonons, as the bare bands' conductivity masses, averaged over each edge's carriers at 300 K", "program": "The DFT code and BoltzTraP2 26.3.1"}, "notes": ["A carrier's mass is the harmonic mean over directions.", "The distance to the next band is the least at one k-point, among the states within 0.1 eV of the edge.", "A density-of-states mass is that of one band with both spins which would hold as many carriers.", "The moments are held in their order, which a real crystal may have lost at 300 K. Another order, even of nearly the same energy, can halve or double a heavy mass.", "These masses can depend strongly on the U, and with the same U two codes differed by a quarter in one of our tests. Real carriers in such a crystal may hop as small polarons, which are left out.", "In reality an actinide's 5f bands are much changed by spin–orbit coupling and by correlation, which are left out, so the figures for any edge that is made of them are only a rough guide.", "Coordinates of k are in the reciprocal axes of the conventional cell.", "The remaining notes are on the crystal's structure and ground state.", "Nearly all the compounds of Cm from which the hull is built are copies of like elements' compounds, so a missing competing phase is likelier than usual.", "In our tests on oxides, the gap in r²SCAN with a U missed measured ones by 0.5 eV on average, and was about as often too wide as too narrow.", "r²SCAN+U can choose the wrong magnetic order, or give one to a crystal that really has none."], "caution": "Some of these results are doubtful; see the notes after them.", "structure": {"cell": {"a": 5.157, "c": 10.093}, "sites": [["Cr", "2c", "1/3", "2/3", 0.25], ["Cm", "2b", 0, 0, 0], ["Te", "2d", "2/3", "1/3", 0.25], ["O", "12i", 0.0089, 0.3717, 0.6434]], "relaxed_in": "r²SCAN+U (U = 1 eV on Cr)", "starting_structure": "a guess, made by putting other elements into another crystal's structure, with its cell estimated from like compounds, by learned potentials and a fit to DFT's volumes"}, "values": {"electron_mass_mₑ": 0.57, "electron_masses_by_direction_mₑ": {"in the ab plane": 0.5, "along c": 0.84}, "electron_density_of_states_mass_mₑ": 0.35, "effective_density_of_conduction_states_at_300_K_per_cm3": 5.2e+18, "conduction_bottom_at": "Γ", "distance_to_the_next_conduction_band_of_its_spin_eV": 0.35, "distance_to_the_conduction_bottom_of_the_other_spin_eV": 0.47, "hole_mass_mₑ": 7.7, "hole_masses_by_direction_mₑ": {"in the ab plane": 7.5, "along c": 8.2}, "hole_density_of_states_mass_mₑ": 13, "effective_density_of_valence_states_at_300_K_per_cm3": 1.2e+21, "valence_top_at": "near k = (0.52, −0.26, 0.28)", "distance_to_the_next_valence_band_of_its_spin_eV": 0.0, "distance_to_the_valence_top_of_the_other_spin_eV": 0.3}, "ground_state": {"method": "r²SCAN+U", "program": "dft", "energy_above_hull_meV_per_atom": 0, "magnetic_order": "ferrimagnetic", "kind_of_order_is_decided_in_this_method": false}, "notes_on_the_results": {"notes": ["The remaining notes are on the crystal's structure and ground state.", "The magnetic order is undecided, since the lowest states are too close to rank with confidence.", "The gap depends on the order: in r²SCAN+U and on the same k-points, another state, with opposed spins and no net moment, has a gap that is 0.13 eV wider."], "on_the_method": {"known_error": "We have no test on magnets or on bands as narrow as its holes', whose masses depend strongly on the functional and the U, and whose real carriers often hop as small polarons."}}, "run_times": {"this_property": ["r²SCAN+U single point with band energies, 6 runs (18 atoms, 256 k-points, spin-polarised): from 13 s (bands at 1 k-point) to 75 s (bands at 188 k-points) on 16 vCPUs, summing to 5.0 min.", "BoltzTraP2, band interpolation and Boltzmann transport (18 atoms, 12 bands, 341 irreducible k-points): 9 s on 4 vCPUs (Intel Xeon).", "Together these used 81 vCPU-minutes."]}}